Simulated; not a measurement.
{"material": "A free film of antipolar orthorhombic (Pbca) ZrO2 with (211) faces, 5 layers of cations thick, with its lattice free, bare", "series": ["A free film of antipolar orthorhombic (Pbca) ZrO2 with (211) faces, 5 layers of cations thick, bare. What changes is the strain.", "A free film of ZrO2 with faces that come from the fluorite cube's {111}, 5 layers of cations thick, with its lattice free, bare. What changes is the phase and its face.", "A free film of a compound in the phase antipolar orthorhombic (Pbca) with (211) faces, 5 layers of cations thick, with its lattice free, bare. What changes is the compound."], "method": "Plane-wave PAW DFT in VASP 6.6.1, with static nuclei and a 600 eV cutoff, on a neutral periodic film of Zr40O80 with 14 Å of vacuum and a dipole correction. It was cut from the crystal's r²SCAN+rVV10 structure (indexed on a cell of 10.068, 5.263 and 5.085 Å at 90.0°, 90.0° and 90.0°), with a face of 7.318 × 12.447 Å at 88.8°. Energies are on a 1×1 k-mesh that is shifted off Γ. Levels are on a 2×2 one with Γ, which can miss a band's edge, and so are HSE06's energies, as differences from r²SCAN+rVV10's. One-shot HSE06 is HSE06's energy and levels on r²SCAN+rVV10's orbitals, without self-consistency. There is no vibrational energy, substrate or electrode. It began as the film that was found at that lattice with the help of the learned potential PET-MAD, whose search is in its own record, and r²SCAN+rVV10 then relaxed its atoms and its face's cell, with steps from PET-MAD. Areas are those before that, and its bonds are compared with the crystal's with that strain undone. Every atom was free, with no symmetry. The other functionals' values are single points on that structure and on its crystal's. By our own marks, a film keeps its phase if at most a twentieth of its middle layers' bonds break, as few are new, and as vectors they lie within 0.35 Å of the crystal's on average. A bond that moves by over 1.2 Å counts as broken.", "known_errors": ["r²SCAN+rVV10's bare surface energies, as means over Wulff shapes, against 17 measured on oxides, nearly all by calorimetry on powders: 28% off on average (our mark is 25%), and 7 are too large in size; the changes between them are 79% off (mark 50%), and 37 of 49 go the right way. This missed our marks. The measurements disagree too: monoclinic ZrO2 has 3.45 J/m² by its heat of solution (Radha et al., 2009), and 1.93 by that of adsorbing water (Drazin and Castro, 2015).", "r²SCAN+rVV10's shifts of the outer atoms, against 18 from diffraction on TiO2, Al2O3, MgO and ZnO: 64% off on average (our mark is 40%), and 12 are too large in size; 16 of 18 have the right sign. This missed our marks.", "The crystals' ionisation energies in HSE06, one-shot or self-consistent, against 9 from photoemission on oxides and GaN: 7% off on average (our mark is 10%), and 3 are too large in size; the changes between them are 71% off (mark 50%), and 24 of 27 go the right way. This missed our marks.", "A search with twice the effort, from another seed, found a lower form, by over 0.02 J/m², in 0 of 40 bare films that keep their phase. The largest gain was 0.00 J/m², or 0% of their mean surface energy.", "The records give the forms so found, but a film with no such start may have missed as much.", "In PBEsol, Quantum ESPRESSO's energies for each area differ from VASP's by 1.1% on average, in 82 of our bare films.", "On average over the 319 of our bare ZrO2 films that had both, one-shot HSE06 differs from self-consistent HSE06 by 0.2% in the energy for each area, +0.05 eV (+0.6%) in the ionisation energy and +0.12 eV (+2.4%) in the gap."], "thickness_at_the_crystal's_density_nm": 1.48, "r²SCAN+rVV10_phase": "Of the 106 bonds that its middle has as cut, it has broken 0, and it has made 0 new. As vectors they lie 0.04 Å from the crystal's. The coordination there is 6.8. So it keeps its phase.", "energies": {"about": "The film's energy over that of its crystal, for the area of its two faces, so it's their mean.", "surface_energy_J_per_m2": {"r²SCAN+rVV10": 1.44, "r²SCAN": 1.214, "PBEsol": 1.132, "LDA": 1.324, "one-shot HSE06": 1.09, "spread_as_percent_of_the_main_value": 24}, "the_compound's_usual_phase": "monoclinic (P2₁/c)", "the_film's_energy_over_that_phase's_crystal_meV_per_cation": {"r²SCAN+rVV10": 430.2, "r²SCAN": 384.8, "PBEsol": 362.7, "LDA": 402.8, "one-shot HSE06": 364.2}, "its_own_crystal's_part_of_that_meV_per_cation": {"r²SCAN+rVV10": 21.0, "r²SCAN": 39.8, "PBEsol": 41.0, "LDA": 26.4, "one-shot HSE06": 54.5}}, "r²SCAN+rVV10_stress": {"principal_strains_percent": [-1.15, -1.33], "energy_gained_by_freeing_the_lattice_meV_per_cation": 12.8}, "levels_eV": {"the_top's_vacuum_over_the_bottom's": {"r²SCAN+rVV10": 0.0, "r²SCAN": 0.0, "PBEsol": 0.0, "LDA": 0.0}, "about_the_edges": "Against the vacuum beside each face. The film's own edges are its last filled and first empty levels, wherever in the film they lie. The crystal's edges are those of the bulk, placed by the mean potential at the middle layers' cations, so they leave out surface states and confinement.", "the_film's_own_edges": {"r²SCAN+rVV10": {"top": {"ionisation_energy": 7.16, "electron_affinity": 3.13}, "bottom": {"ionisation_energy": 7.16, "electron_affinity": 3.13}, "gap": 4.02}, "one-shot HSE06": {"top": {"ionisation_energy": 7.9, "electron_affinity": 2.69}, "bottom": {"ionisation_energy": 7.9, "electron_affinity": 2.69}, "gap": 5.21}}, "the_crystal's_edges": {"r²SCAN+rVV10": {"top": {"ionisation_energy": 7.43, "electron_affinity": 3.09}, "bottom": {"ionisation_energy": 7.43, "electron_affinity": 3.09}, "gap": 4.34}, "one-shot HSE06": {"top": {"ionisation_energy": 8.18, "electron_affinity": 2.63}, "bottom": {"ionisation_energy": 8.18, "electron_affinity": 2.63}, "gap": 5.55}}}, "r²SCAN+rVV10_structure": {"about": "Coordinations are Hoppe's effective ones, with their weighted bond lengths. An anion's charge is Bader's, with its hydrogens'. A face's anions are those down to 1.2 Å under its outer layer of cations.", "space_group_within_0.05_A": "P-1", "its_cut_leaves_two_like_faces": true, "the_crystal": {"coordination": 6.8, "bond_A": 2.151, "bader_charge_e": 2.68, "anions": ["8 O on 3 cations at 2.12 Å, -1.34 e", "8 O on 4 cations at 2.19 Å, -1.35 e"]}, "layers_of_cations_from_the_top": {"coordination": [5.7, 6.8, 6.8, 6.8, 5.7], "bond_A": [2.118, 2.14, 2.141, 2.14, 2.118], "bader_charge_e": [2.65, 2.68, 2.68, 2.68, 2.65]}, "spacings_between_them_A": [3.002, 2.996, 2.996, 3.002], "their_changes_from_the_crystal's_percent": [1.5, 1.2, 1.2, 1.5], "each_face's_anions_and_any_foreign_ones_inside": {"top": ["3 O on 2 cations at 1.99 Å, -1.26 e", "8 O on 3 cations at 2.16 Å, -1.34 e", "4 O on 4 cations at 2.18 Å, -1.35 e"], "bottom": ["3 O on 2 cations at 1.99 Å, -1.26 e", "8 O on 3 cations at 2.16 Å, -1.34 e", "4 O on 4 cations at 2.18 Å, -1.35 e"]}, "cell_A": [[7.225, 0.006, 0.0], [0.258, 12.294, 0.0], [0.0, 0.0, 28.4]], "fractional_positions": {"O": "0.4943 0.0909 0.7529; 0.8800 0.9873 0.7461; 0.5977 0.4954 0.7449; 0.7497 0.2685 0.7432; 0.2150 0.7477 0.7390; 0.2402 0.2874 0.7375; 0.7246 0.7669 0.7355; 0.9961 0.5055 0.7220; 0.2440 0.9484 0.7197; 0.9883 0.1661 0.6912; 0.4789 0.6691 0.6877; 0.6163 0.9529 0.6777; 0.9751 0.6932 0.6777; 0.4792 0.2036 0.6771; 0.3478 0.4578 0.6751; 0.7381 0.3742 0.6666; 0.9858 0.9107 0.6498; 0.0956 0.3240 0.6410; 0.3558 0.8215 0.6404; 0.2412 0.0838 0.6385; 0.7188 0.5802 0.6356; 0.7368 0.1130 0.6310; 0.2200 0.6104 0.6253; 0.7231 0.7781 0.6129; 0.4778 0.3300 0.5958; 0.9785 0.4995 0.5844; 0.4720 0.9930 0.5832; 0.9682 0.0244 0.5746; 0.4786 0.5281 0.5744; 0.8509 0.2845 0.5705; 0.0981 0.7879 0.5699; 0.2239 0.1910 0.5620; 0.4675 0.7471 0.5438; 0.6006 0.1461 0.5353; 0.8360 0.6486 0.5347; 0.7280 0.9104 0.5329; 0.2113 0.4084 0.5299; 0.2237 0.9428 0.5231; 0.7136 0.4369 0.5200; 0.2133 0.6067 0.5087; 0.9690 0.1556 0.4913; 0.4687 0.3254 0.4800; 0.9589 0.8197 0.4768; 0.9710 0.3539 0.4701; 0.4546 0.8521 0.4671; 0.3464 0.1139 0.4653; 0.5818 0.6163 0.4647; 0.7151 0.0152 0.4561; 0.9586 0.5714 0.4379; 0.0845 0.9745 0.4301; 0.3316 0.4779 0.4294; 0.7038 0.2342 0.4255; 0.2144 0.7381 0.4254; 0.7106 0.7695 0.4168; 0.2038 0.2629 0.4156; 0.7045 0.4324 0.4041; 0.4593 0.9843 0.3871; 0.9625 0.1519 0.3746; 0.4458 0.6495 0.3689; 0.4635 0.1821 0.3643; 0.9414 0.6786 0.3615; 0.8266 0.9408 0.3595; 0.0869 0.4384 0.3590; 0.1967 0.8516 0.3502; 0.4444 0.3880 0.3334; 0.8346 0.3045 0.3248; 0.7033 0.5588 0.3229; 0.2073 0.0689 0.3223; 0.5661 0.8095 0.3222; 0.7035 0.0932 0.3122; 0.1943 0.5962 0.3088; 0.9385 0.8139 0.2803; 0.1863 0.2566 0.2780; 0.4579 0.9953 0.2644; 0.9424 0.4748 0.2625; 0.9673 0.0145 0.2610; 0.4328 0.4938 0.2568; 0.5847 0.2668 0.2551; 0.3024 0.7749 0.2538; 0.6883 0.6715 0.2471", "Zr": "0.5110 0.3541 0.7173; 0.9912 0.8557 0.7169; 0.7220 0.0979 0.7136; 0.2742 0.1188 0.7128; 0.9757 0.3345 0.7105; 0.7378 0.6088 0.7099; 0.4589 0.8364 0.7086; 0.2081 0.6069 0.6998; 0.9952 0.1773 0.6137; 0.4912 0.6803 0.6094; 0.7437 0.9431 0.6088; 0.2451 0.4387 0.6059; 0.4661 0.1656 0.6047; 0.9533 0.6697 0.6023; 0.2089 0.9303 0.5998; 0.7127 0.4275 0.5990; 0.4879 0.0045 0.5064; 0.9797 0.5078 0.5044; 0.7363 0.2673 0.5016; 0.2319 0.7698 0.5005; 0.9508 0.9926 0.4995; 0.4460 0.4950 0.4983; 0.2025 0.2545 0.4956; 0.6947 0.7580 0.4936; 0.4695 0.3347 0.4009; 0.9738 0.8323 0.4002; 0.2292 0.0928 0.3976; 0.7165 0.5969 0.3953; 0.9371 0.3238 0.3940; 0.4389 0.8193 0.3912; 0.6912 0.0820 0.3905; 0.1874 0.5852 0.3862; 0.9743 0.1553 0.3001; 0.7233 0.9259 0.2913; 0.4445 0.1533 0.2900; 0.2069 0.4276 0.2895; 0.9085 0.6435 0.2872; 0.4606 0.6645 0.2864; 0.1909 0.9064 0.2830; 0.6714 0.4081 0.2827"}}, "run_times": ["a crystal's r²SCAN+rVV10 relaxation in VASP, with steps from PET-MAD, 2 runs (12 to 24 atoms): 274 to 554 s each on 16 vCPUs (AMD EPYC).", "a search of the faces with the learned potential PET-MAD, 2 runs (120 atoms): 592 to 743 s each on 16 vCPUs (AMD EPYC, Intel Xeon).", "a film's r²SCAN+rVV10 relaxation in VASP, with steps from PET-MAD, 2 runs (120 atoms): 1,569 to 1,663 s each on 32 vCPUs (AMD EPYC).", "relaxations with the learned potential PET-MAD, 2 runs (120 atoms): 70 to 107 s each on 8 vCPUs (AMD EPYC, Intel Xeon).", "a film's single points in VASP, in r²SCAN+rVV10, r²SCAN, PBEsol and the LDA, with Bader's charges by critic2 (120 atoms): 1,848 s on 32 vCPUs (AMD EPYC).", "a film's one-shot HSE06 single point in VASP, after one in r²SCAN+rVV10 (120 atoms): 4,947 s on 32 vCPUs (AMD EPYC).", "a crystal's single points in VASP, in r²SCAN+rVV10, r²SCAN, PBEsol and the LDA, with Bader's charges by critic2 (24 atoms): 391 s on 8 vCPUs (AMD EPYC).", "a crystal's one-shot HSE06 single point in VASP, after one in r²SCAN+rVV10, 2 runs (24 atoms): 330 to 955 s each on 16 vCPUs (AMD EPYC).", "a crystal's single points in VASP, in r²SCAN+rVV10, r²SCAN, PBEsol and the LDA, with Bader's charges by critic2, 2 runs (12 to 24 atoms): 179 to 523 s each on 16 vCPUs (AMD EPYC).", "a crystal's one-shot HSE06 single point in VASP, after one in r²SCAN+rVV10 (12 atoms): 197 s on 8 vCPUs (AMD EPYC)."]}